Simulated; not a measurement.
{"formula": "SrZr4(PO4)6", "space_group": "R-3", "property": "point defect", "of": {"defect": "Nb on Zr's site", "site": ["Zr", "6c", 0, 0, 0.3559]}, "method": {"name": "DD-RSH-CAM supercell at one k-point, with the atoms held where r²SCAN left them after a search in PBEsol, and corrected for its size", "program": "VASP 6.6.1, with our DFT code for the band gap and the permittivities, and pydefect 0.10.1 for the correction", "known_error": "Seventeen donors' levels were 0.19 eV from measured ones on average, but the six deeper than 0.1 eV were 0.4 off and the worst 1.7."}, "notes": ["VASP then ran DD-RSH-CAM on six of the defect's structures and on the perfect cell, with the atoms held. Those are the states that were stable in r²SCAN or might become so, with any other spin that lay lowest in PBEsol but that neither of the two could hold, and the hybrid hasn't tested any other charge. The valence-band top is the perfect cell's highest level, moved by r²SCAN's step from its k-point to the true top, and the gap of 9.0 eV is DD-RSH-CAM's by our DFT code. DD-RSH-CAM's share of exact exchange falls from 100% at short range to 35% at long range, which is the inverse of the crystal's electronic permittivity, and is half way between at 0.4 Å. Where a band edge is made of d levels whose shell isn't full, DD-RSH-CAM's gap can be far too wide: by 1 to 3 eV in the monoxides from MnO to NiO (Liu et al., 2020, J. Phys.: Condens. Matter 32, 015502). In our tests it is 0.7 eV too wide in TiO₂, whose shell is empty, and in LiCoO₂, whose cobalt has no moment, it is 6.5 eV where HSE06 gives 4.2.", "The remaining notes are on the crystal's structure and ground state.", "The gap in r²SCAN is typically 20 to 30% too narrow, by our tests."], "caution": "Some of these results are doubtful; see the notes after them.", "structure": {"cell": {"a": 8.738, "c": 23.458}, "sites": [["Sr", "3a", 0, 0, 0], ["Zr", "6c", 0, 0, 0.1496], ["Zr", "6c", 0, 0, 0.3559], ["P", "18f", 0.0083, 0.2907, 0.7476], ["O", "18f", 0.0025, 0.1822, 0.0881], ["O", "18f", 0.0035, 0.8086, 0.1972], ["O", "18f", 0.0568, 0.2201, 0.4029], ["O", "18f", 0.0652, 0.2187, 0.6975]], "relaxed_in": "r²SCAN", "starting_structure": "a calculated one from the Materials Project"}, "values": {"stable_charges": null, "transition_levels": null}, "ground_state": {"method": "r²SCAN", "program": "our DFT code", "energy_above_hull_meV_per_atom": 0, "magnetic_order": "none"}, "notes_on_the_results": {"notes": ["Charges from +1 to −3 were calculated, in a supercell of 105 atoms whose images lie 9.3 Å apart. There, at one mean-value k-point, away from Γ, VASP relaxed 23 defect structures with PBEsol, and then, with r²SCAN, the best at each charge that the defect held. A relaxation stops, often at its first step in the second functional, once it is predicted to gain under 4 meV more in the first or 8 meV in the second, and that gain is counted. One that runs out of steps may have up to 50 meV left. The size correction (after Kumagai and Oba) uses a static permittivity of 8.9 to 11.9 by axis. Of two sites it is on the one that is lowest at a charge of +1, by 0.26 eV in PBEsol. Its other charges were started only there, and on another site its levels may differ.", "Its levels in DD-RSH-CAM aren't settled, since not every run finished soundly.", "Counting from the valence-band top, the study from r²SCAN's energies, in HSE06's gap of 6.4 eV, has (+1/0) at 4.05 eV; (0/−1) at 5.09 eV; (−1/−2) at 6.12 eV. That puts (+1/0) 2.36 eV, (0/−1) 1.32 eV and (−1/−2) 0.29 eV below HSE06's conduction-band bottom.", "These further numbers aren't settled. By DD-RSH-CAM's own states, at +1, 0, −1, −2 and −3, (+1/0) lies 3.96 eV below the conduction-band bottom, (0/−1) lies 2.56 eV below the conduction-band bottom, (−1/−2) lies 0.80 eV below the conduction-band bottom and (−2/−3) lies 0.06 eV below the conduction-band bottom."]}, "run_times": {"this_property": ["Our DFT code, r²SCAN DFPT permittivity and Born charges with their ground state (35 atoms, 25 k-points, further k-points of its own for the field's response): 23 s on 16 vCPUs (AMD EPYC).", "Our DFT code, RPA@r²SCAN dielectric matrix at one q-point with its ground state (35 atoms, 1 k-point, 2,157 empty bands, 100 eV screening cutoff): 1.9 min on 16 vCPUs (Intel Xeon).", "Our DFT code, DD-RSH-CAM single point (35 atoms, 16 k-points): 2.8 min on 16 vCPUs (Intel Xeon).", "Our DFT code, DD-RSH-CAM's screened stand-in single point with band energies (35 atoms, 16 k-points, bands at 1 k-point): 3.3 min on 16 vCPUs (Intel Xeon).", "Our DFT code, r²SCAN single point (35 atoms, 25 k-points): 13 s on 4 vCPUs (AMD EPYC).", "Our DFT code, HSE06 single point with band energies (35 atoms, 16 k-points, bands at 1 k-point): 96 s on 16 vCPUs (AMD EPYC).", "Our DFT code, r²SCAN single point with band energies (35 atoms, 50 k-points, bands at 4 k-points): 13 s on 16 vCPUs (AMD EPYC).", "Our DFT code, r²SCAN DFPT Γ-point phonons, permittivity and Born charges with their ground state (35 atoms, 25 k-points, further k-points of its own for the field's response): 83 s on 16 vCPUs (AMD EPYC).", "pydefect, finite-size charge corrections, 29 runs: 2 to 4 s each on 4 vCPUs, summing to 84 s.", "Its runs, timed or not, include those on the perfect crystal, and the semilocal search for the defect's structures."]}}